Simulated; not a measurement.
{"formula": "Bi2TeSe2", "space_group": "R-3m", "property": "point defect", "of": {"defect": "N on Se's site"}, "method": {"name": "HSE06 supercell at one k-point, with the atoms held where r²SCAN+rVV10 left them after a search in PBEsol, and corrected for its size", "program": "VASP 6.6.1, with our DFT code for the band gap and the permittivities, and pydefect 0.10.1 for the correction", "known_error": "Only two deep acceptors' levels were checked, which were 0.06 and 0.13 eV deeper than measured."}, "notes": ["Charges from +3 to −1 were calculated, in a supercell of 50 atoms whose images lie 11.2 Å apart. There, at one mean-value k-point, away from Γ, VASP relaxed 17 defect structures with PBEsol, and then, with r²SCAN+rVV10, the best at each charge that the defect held. A relaxation stops, often at its first step in the second functional, once it is predicted to gain under 4 meV more in the first or 8 meV in the second, and that gain is counted. One that runs out of steps may have up to 50 meV left. The size correction (after Kumagai and Oba) uses a static permittivity of 16 to 104 by axis.", "Only the nearest neighbours are listed, so longer bonds may be left out.", "The remaining notes are on the crystal's structure and ground state.", "The ground state's two gaps alone don't show whether spin–orbit coupling has inverted the bands.", "Without spin–orbit coupling, the gap in r²SCAN+rVV10 of a compound of Pb, Bi or Po can be far wider than the real one, as it is in PbTe and Bi₂Te₃.", "With spin–orbit coupling a gap in r²SCAN+rVV10 is usually too narrow, unless the bands are inverted, so it needn't be nearer the real one than the gap without."], "caution": "The crystal's structure or ground state is in some doubt; see the notes after the results.", "values": {"host_band_gap_eV": 1.19, "stable_charges": [3, -1], "transition_levels": [{"charges": "+3/-1", "above_valence_band_eV": 0.3, "below_conduction_band_eV": 0.89}]}, "structure": {"cell": {"a": 4.236, "c": 29.873}, "sites": [["Bi", "6c", 0, 0, 0.4043], ["Te", "3a", 0, 0, 0], ["Se", "6c", 0, 0, 0.2122]], "relaxed_in": "r²SCAN+rVV10", "starting_structure": "a calculated one from the Materials Project"}, "ground_state": {"method": "r²SCAN+rVV10", "program": "our DFT code", "energy_above_hull_meV_per_atom": 41, "magnetic_order": "none"}, "notes_on_the_results": {"notes": ["VASP then ran HSE06 on five of the defect's structures and on the perfect cell, with the atoms held. Those are the states that were stable in r²SCAN or might become so, and the hybrid hasn't tested any other charge. The valence-band top is the perfect cell's highest level, moved by r²SCAN's step from its k-point to the true top, and the gap of 1.2 eV is HSE06's by our DFT code. These values leave out spin–orbit coupling, which narrows the ground state's gap by 0.92 eV.", "As the Fermi level rises through the gap, the defect's charge goes from +3 to −1. (+3/−1) lies 0.30 eV above the valence-band top and 0.89 eV below the conduction-band bottom. It takes more than one electron at once (negative U), and there the charge +2 lies 0.24 eV higher, +1 lies 0.19 eV higher and 0 lies 0.30 eV higher by a hydrogen-like estimate.", "Counting from the valence-band top, the study from r²SCAN+rVV10's energies, in the same gap, has (+3/−1) at 0.18 eV.", "At a charge of −1, it has 3 Bi at 2.25 Å, where Se had 3 Bi at 2.87 Å, and lies 0.7 Å off the site. At a charge of +3, it has 1 Se at 1.88 Å and 3 Bi at 2.31 to 2.97 Å, where Se had 3 Bi at 2.87 Å, and lies 0.5 Å off the site, and one Se atom has moved 2.5 Å towards the defect's site.", "The remaining notes are on the crystal's structure and ground state.", "Another structure of this formula, one from the Materials Project in space group R3m, lies 40 meV per atom below the crystal."]}, "run_times": {"this_property": ["Our DFT code, r²SCAN single point, 2 runs (5 atoms): 6 s (81 k-points) and 6 s (338 k-points) on 4 vCPUs (Intel Xeon).", "Our DFT code, r²SCAN single point with band energies, 4 runs (5 atoms): from 5 s (121 k-points, bands at 4 k-points) to 8 s (81 k-points, bands at 59 k-points) on 4 vCPUs, summing to 26 s.", "Our DFT code, HSE06 single point with band energies (5 atoms, 100 k-points, bands at 7 k-points): 65 s on 16 vCPUs (AMD EPYC).", "Our DFT code, r²SCAN DFPT Γ-point phonons, permittivity and Born charges with their ground state (5 atoms, 200 k-points, 1,350-point k-mesh for the density and further k-points of its own for the field's response): 44 s on 16 vCPUs (AMD EPYC).", "pydefect, finite-size charge corrections, 24 runs: 2 to 4 s each on 4 vCPUs, summing to 61 s.", "Its runs, timed or not, include those on the perfect crystal, and the semilocal search for the defect's structures."]}}